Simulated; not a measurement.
{"formula": "CuC10N3H9Cl2", "space_group": "C2", "property": "lattice thermal conductivity", "of": {"temperature_K": 300}, "method": {"name": "the phonons' Boltzmann equation with three-phonon, four-phonon and isotope scattering but none by spins, and wave-like tunnelling between branches, on forces from r²SCAN+rVV10", "program": "The DFT code, phono3py 4.13 and FourPhonon 1.3, with our own scripts for the force constants", "known_error": "In our tests near 300 K, some in PBEsol, crystals that were too anharmonic for this method or had imaginary modes came out at 0.3 to 4 times the measured value."}, "notes": ["The forces are those of the ferromagnetic state that was calculated, at 0 K. Heat that the spins carry is left out, and so is their scattering of phonons. That scattering would lower the lattice's part, above all where the spins are disordered. In our test at 300 K, MnF₂, MnO and MnTe, and NiO and Fe₂O₃ with a U, came out at 0.7 to 1.4 times their measured conductivities, but Cr₂O₃ at 3.4 times.", "An element's sites are numbered in the order in which the structure lists them.", "Wavevectors q are in the reciprocal axes of the conventional cell.", "The remaining notes are on the crystal's structure and ground state.", "r²SCAN binds monovalent Cu in halides too weakly against divalent Cu and the metal, by 0.3 to 0.5 eV for each Cu atom in our tests against measurement. So it makes the real CuCl, CuBr and CuI unstable, and halides with less Cu too stable.", "Without a U, the gap in r²SCAN+rVV10 of a compound with moments on an open d shell can be several times too narrow.", "r²SCAN+rVV10 can choose the wrong magnetic order, or give one to a crystal that really has none."], "caution": "Some of these results are doubtful; see the notes after them.", "values": {"conductivity_W_per_m_K": null}, "structure": {"cell": {"a": 14.042, "b": 7.662, "c": 4.98, "beta": 94.01}, "sites": [["Cu", "2a", 0, 0.0024, 0], ["C", "4c", 0.0589, 0.6546, 0.2012], ["C", "4c", 0.1048, 0.541, 0.39], ["C", "4c", 0.1292, 0.893, 0.423], ["C", "4c", 0.1633, 0.6093, 0.5971], ["C", "4c", 0.1759, 0.7895, 0.6155], ["N", "2a", 0, 0.5821, 0], ["N", "4c", 0.0715, 0.8283, 0.2184], ["H", "2a", 0, 0.449, 0], ["H", "4c", 0.0926, 0.4019, 0.3704], ["H", "4c", 0.1358, 0.0336, 0.4285], ["H", "4c", 0.1978, 0.523, 0.7462], ["H", "4c", 0.2205, 0.8487, 0.7763], ["Cl", "4c", 0.1169, 0.1944, 0.9356]], "relaxed_in": "r²SCAN+rVV10", "starting_structure": "a measured one from the Crystallography Open Database"}, "ground_state": {"method": "r²SCAN+rVV10", "program": "dft", "energy_above_hull_meV_per_atom": 228, "magnetic_order": "ferromagnetic", "kind_of_order_is_decided_in_this_method": false}, "notes_on_the_results": {"notes": ["The conductivity isn't settled, since the calculation gives its phonons a mean width of 10.9% of their frequencies, which is too wide for the method, whose limit is 8%. That width may be the method's error, since the crystal has stiff bonds, with phonons up to 3432 cm⁻¹, and where such bonds swing, as in a molecular ion, this method can overstate four-phonon scattering. Without four-phonon scattering, whose calculated rates are unsure once they are so high, the mean width would be 3.0%. The fitted force constants give no imaginary phonon.", "Much of the heat would pass by tunnelling between modes, which this method overestimates in a crystal of weakly bound layers, chains or molecules. The solution itself came to 1.54 W/(m K), as a mean over directions. That and the figures below may be far off, and count as no values. In our tests, crystals that were too anharmonic mostly came out at 0.4 to 0.9 times their measured conductivities, but CuI at 4 times. The force constants were fitted to the forces in 142 randomly displaced supercells, with Born charges found by perturbation theory with PBEsol+U, on the crystal as relaxed in that, with a U of 7 eV on Cu.", "By direction, the solution came to 0.78 W/(m K) along a, 2.42 along b and 1.30 along c, and its principal values are 0.23, 1.97 and 2.42. The lowest lies 34° from a. The lowest isn't settled, since much of it is tunnelling between modes, which this method overestimates across weakly bound layers or chains. The middle principal value, 1.97, may be too high, since 85% of it is tunnelling between modes, which this method overestimates across weakly bound chains or molecules.", "The heat capacity is 1.58 MJ/(m³ K). In displacements as large as classical thermal motion's, the cubic forces are 12% of the harmonic ones. The strongest bonds set that figure, which says little of a loosely held atom. Over all the modes, most of which carry little heat, the phonons' widths are on average 10.9% of their frequencies, and would be 3.0% without four-phonon scattering. Four-phonon collisions make 44% of the scattering of those that carry the heat.", "Half of the heat is carried by phonons below 37 cm⁻¹, and nine tenths below 132, in a spectrum that reaches 3432 and whose widest gap runs from 1657 to 3177. Half is carried by free paths of over 2.4 nm, in modes that hold 1.5% of the heat capacity. Half is carried by phonons that are faster than 1.6 km/s, and half by those that live longer than 1.4 ps. These medians follow whichever modes still carry the heat, so more scattering can raise them.", "By frequency, in steps of 25 cm⁻¹ from zero, the shares of the heat are 29, 38, 13, 5, 3, 3, 2, 1 and 1%, with 5% above 225. By branch, counted from the lowest at each wavevector, the first 6 carry 22, 26, 17, 14, 4 and 2%, and the other 69 together 15%.", "These are the 8 modes with the largest shares of the heat on this mesh of 270 wavevectors, each with its number of equivalent wavevectors, its frequency, speed and lifetime, and their joint share: branch 3 at q = (0, 0, 1/9), ×2, 25 cm⁻¹, 3.2 km/s, 6.5 ps, 6.0%; branch 2 at q = (1/3, 0, 0), ×2, 14 cm⁻¹, 1.7 km/s, 16 ps, 4.5%; branch 1 at q = (0, 0, 1/9), ×2, 13 cm⁻¹, 2.0 km/s, 12 ps, 4.3%; branch 2 at q = (0, 1/5, 1/9), ×4, 27 cm⁻¹, 2.2 km/s, 4.2 ps, 3.4%; branch 2 at q = (0, 1/5, 0), ×2, 21 cm⁻¹, 2.4 km/s, 5.5 ps, 3.4%; branch 3 at q = (1/3, 0, 0), ×2, 27 cm⁻¹, 3.4 km/s, 2.8 ps, 3.2%; branch 1 at q = (0, 1/5, 0), ×2, 12 cm⁻¹, 1.2 km/s, 14 ps, 2.2%; branch 2 at q = (1/3, 1/5, −1/9), ×4, 27 cm⁻¹, 1.9 km/s, 3.8 ps, 2.1%. The modes nearest Γ also stand for the longer waves that the mesh misses, so their shares, and those of the lowest frequencies, depend on the mesh. The four-phonon rates are sampled at random, so the lifetime and share of a mode that is scattered mostly that way can be far off.", "It would be 21% higher without four-phonon scattering, the same with one isotope of each element, and the same by relaxation times, which treat every collision as resisting the flow. Tunnelling between modes gives 86% of it, or 1.3 W/(m K), which is left out of the shares of the heat above. Our own correction for the longest sound waves, which phono3py's mesh samples poorly, gives 2% of the conductivity. In grains of 100 nm, whose walls scatter every phonon, it is 1.53 W/(m K), or 99% as much. That includes 1.3 W/(m K) of tunnelling, which was calculated again with the walls' scattering added to the modes' widths. Of the heat in those grains, tunnelling aside, half is carried below 39 cm⁻¹ and nine tenths below 139, and the lowest three branches carry 63%. Tunnelling isn't calculated again for the mean values without four-phonon scattering and with one isotope of each element, but is held at 1.3 W/(m K).", "By the fitted force constants, the lowest optical mode at Γ is 28 cm⁻¹, with 48% of its kinetic energy on C (14% on C4 and 13% on C2) and 34% on Cl; and the lowest mode of the waves that double the cell, at the zone-boundary point q = (1, 0, 0), is 9 cm⁻¹, with 33% of its kinetic energy on C, 28% on Cl and 24% on Cu. Under 40 cm⁻¹ the fit can be off by tens of cm⁻¹, and can hide a weak instability. A mode can be low because its atoms are heavy, so these shares needn't show which atom is held most loosely.", "At 300 K its phonons are strongly damped. Heat then also shifts their frequencies, which is left out, and can change the value by a third or more. The widths and the four-phonon share may be too high, and the conductivity too low, since the crystal has stiff bonds, with phonons up to 3432 cm⁻¹, and where such bonds swing, as in a molecular ion, this method can overstate four-phonon scattering. Hydrogen's zero-point motion is large, and its effect on the force constants is left out. In our test, r²SCAN gave LiH 1.5 times its measured conductivity, and NaH 3 times a pressed pellet's.", "In its harmonic spectrum, by frozen waves, a mode at Γ or on the zone's boundary is too soft, beside the calculation's noise, to be sure of its frequency or that it's real.", "The remaining notes are on the crystal's structure and ground state.", "Its volume ends 6% smaller than in the measured structure from which it began. The calculation leaves out thermal and zero-point expansion.", "The magnetic order is undecided, since the lowest states are too close to rank with confidence.", "The gap depends on the order: in r²SCAN+rVV10 and on the same k-points, another state, with opposed spins and no net moment, has a gap that is 0.06 eV wider."]}, "run_times": {"this_property": ["Drawing of randomly displaced supercells: 6 s on 4 vCPUs (AMD EPYC).", "r²SCAN+rVV10 single point, 146 runs (spin-polarised): from 13 s (100 atoms, 4 k-points) to 90 s (125 atoms, 8 k-points) on 16 vCPUs, summing to 83 min.", "PBEsol+U single point, 2 runs (25 atoms, 36 k-points, spin-polarised): 23 to 27 s each on 4 vCPUs (Intel Xeon).", "PBEsol+U single point (25 atoms, 192 k-points, spin-polarised): 37 s on 16 vCPUs (Intel Xeon).", "PBEsol+U search for the lowest filling of the orbitals (25 atoms, 9 k-points, spin-polarised, light settings): 11 s on 4 vCPUs (Intel Xeon).", "PBEsol+U relaxation, 3 runs (25 atoms, spin-polarised): from 29 s (64 k-points, 2 steps) to 95 s (64 k-points, 13 steps) on 16 vCPUs (Intel Xeon), summing to 2.6 min.", "PBEsol+U single point with band energies, 2 runs (25 atoms, 147 k-points, spin-polarised): 30 s (bands at 21 k-points) and 46 s (bands at 132 k-points) on 16 vCPUs (Intel Xeon).", "PBEsol+U DFPT permittivity and Born charges with their ground state (25 atoms, 72 k-points, further k-points of its own for the field's response, spin-polarised): 94 s on 16 vCPUs (Intel Xeon).", "phono3py and FourPhonon, phonon Boltzmann transport with three-phonon scattering and randomly sampled four-phonon processes, after a fit of force constants to given forces (25 atoms, 270 three-phonon q-points): 17 min on 16 vCPUs (AMD EPYC).", "Together these used 28 vCPU-hours."]}}